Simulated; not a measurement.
{"formula": "LaCuAg", "space_group": "C2/m", "property": "optical response and colour of a metal", "method": {"name": "r²SCAN", "program": "dft", "known_error": "In our tests on 21 metals, its reflectance near 633 nm missed the measured one by 4 percentage points in the median, but by 19 to 28 in copper, TiN and AuAl₂, and in an earlier test by 38 in VN."}, "notes": ["The spectrum is that of independent particles, without local fields or spin–orbit coupling. The free electrons' damping isn't calculated, but taken as 0.1 eV. The transitions between bands are smeared by 0.1 eV, and their lifetimes, which would smooth peaks and dips, are left out.", "A reflectance is a flat surface's at normal incidence, and the colour is that of its mirror reflection in daylight. They and ε are means over polarisations. The film is free-standing and has that mean ε, and the sunlight is AM1.5G. The sphere is far smaller than the wavelength, and a value for a range is a mean over photon energy.", "r²SCAN puts the filled d bands of Cu and Ag too high, so any transitions from them begin too low, in a true metal by some tenths of an eV. r²SCAN misplaces the f levels of La, so the transitions from or to them are unreliable.", "The lowest plasmon is taken as the first energy at which ε₁ rises through zero with an ε₂ under 2, or under 5 if that zero is sharp. The strongest peak of energy loss can lie far higher. Over 8 eV ε₁ often grazes zero, so the plasmon can be many eV wide, and another zero could have counted. Its energy hasn't been tested against measurement."], "structure": {"cell": {"a": 10.288, "b": 4.292, "c": 7.383, "beta": 125.84}, "sites": [["La", "4i", 0.0559, 0, 0.2975], ["Cu", "4i", 0.3601, 0, 0.3237], ["Ag", "4i", 0.3176, 0, 0.9084]], "relaxed_in": "r²SCAN", "starting_structure": "a calculated one from the Alexandria database"}, "values": {"unscreened_plasma_energy_of_free_electrons_eV": 3.79, "least_unscreened_plasma_energy_over_polarisations_eV": 2.95, "polarisation_of_plasmon_and_onset": "in the direction in which the crystal conducts best", "lowest_plasmon_eV": 10.74, "interband_onset_eV": null, "reflectance_percent": {"450 nm": 44, "550 nm": 53, "633 nm": 58, "650 nm": 58}, "permittivity_at_633_nm": {"ε1": -5.6, "ε2": 12}, "interband_ε2": {"0.5 eV": 79, "0.75 eV": 56, "1 eV": 40, "1.25 eV": 27, "1.5 eV": 19, "2 eV": 12, "3 eV": 9.8, "5 eV": 5.5}, "plasmonic_quality_−ε1/ε2_at_633_nm": 0.45, "colour_CIELAB": {"L*": 78, "a*": 2, "b*": 9, "C*": 9}, "sunlight_absorbed_by_an_opaque_piece_percent": 39, "daylight_through_a_10_nm_film_percent": 37, "width_of_hyperbolic_range_eV": 0.0, "absorption_of_a_small_sphere_in_water_um2_per_um3": {"400 to 700 nm": 24, "700 to 1350 nm": 5.9}, "mean_interband_ε2_from_800_to_2500_nm": 42}, "ground_state": {"method": "r²SCAN", "program": "dft", "energy_above_hull_meV_per_atom": 22, "magnetic_order": "none"}, "notes_on_the_results": {"notes": ["The free electrons' plasma energy is 3.79 eV (4.5 along b, 3.7 nearly perpendicular to the ab plane and 3.0 at 3° from a). The plasmon is given for light polarised in the direction in which the crystal conducts best. With the transitions between bands, the lowest plasmon lies at 10.74 eV, where that polarisation's ε₁ rises through zero and ε₂, with the free electrons' part, is 0.88.", "For light polarised in the direction in which the crystal conducts best, the ε₂ of the transitions between bands is already over 1 at 0.3 eV, the lowest energy that is looked at, so no onset is given. A clear window, in which it stays under 1 just above the plasmon, is looked for only where the plasmon lies under 5 eV.", "At 633 nm, by axis, ε is −10 + 12i at 20° from a, −7.5 + 12i along b and 0.85 + 13i at 16° from c. Depending on the polarisation, the reflectance runs from 46 to 66%, a contrast of 21 points by the unrounded values.", "The absorption of a small sphere of it in water has no strong, clear peak between 0.5 and 5 eV, but rises to 77 μm² per μm³ by 5 eV. The sphere's plasmon needs ε₁ near −3.5 and a small ε₂.", "From 2.47 eV to 3.72 eV, ε₁ is negative for one polarisation and positive for another, and that is the widest of several such stretches. But to count as hyperbolic it has to be larger in size than ε₂ in both, and no such range is 0.05 eV wide. Within that stretch it comes nearest at 2.84 eV, where ε is −2.4 + 9.5i along b and 1.6 + 10i along c."]}, "run_times": {"this_property": ["r²SCAN single point with independent-particle optics (6 atoms, 420 k-points, 112 bands, k·p interpolation between the k-points): 95 s on 4 vCPUs (AMD EPYC)."]}}